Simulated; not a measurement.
{"formula": "SrS2", "space_group": "I4/mcm", "property": "point defect", "of": {"defect": "interstitial H"}, "method": {"name": "HSE06 supercell at one k-point, with the atoms held where r²SCAN left them after a search in PBEsol, and corrected for its size", "program": "VASP 6.6.1, with our DFT code for the band gap and the permittivities, and pydefect 0.10.1 for the correction", "known_error": "Hydrogen's levels were 0.09 eV from measured ones on average in eight semiconductors; it binds localised holes less deeply than our study in r²SCAN, by up to 2 eV in the widest gaps."}, "notes": ["Charges from +1 to −1 were calculated, in a supercell of 48 atoms whose images lie 11.6 Å apart. There, at one mean-value k-point, away from Γ, VASP relaxed eleven defect structures with PBEsol, and then, with r²SCAN, the best at each charge that the defect held. A relaxation stops, often at its first step in the second functional, once it is predicted to gain under 4 meV more in the first or 8 meV in the second, and that gain is counted. One that runs out of steps may have up to 50 meV left. The size correction (after Kumagai and Oba) uses a static permittivity of 9.2 to 9.5 by axis.", "Only the nearest neighbours are listed, so longer bonds may be left out.", "The remaining notes are on the crystal's structure and ground state.", "The measured crystal that matches it was made under high pressure, and may be only metastable at normal pressure.", "The gap in r²SCAN is typically 20 to 30% too narrow, by our tests."], "caution": "Some of these results are doubtful; see the notes after them.", "structure": {"cell": {"a": 6.128, "c": 7.683}, "sites": [["Sr", "4a", 0, 0, 0.25], ["S", "8h", 0.1218, 0.6218, 0]], "relaxed_in": "r²SCAN", "starting_structure": "a measured one from the Crystallography Open Database"}, "values": {"host_band_gap_eV": 2.35, "stable_charges": null, "transition_levels": [{"charges": "+1/-1", "above_valence_band_eV": null, "below_conduction_band_eV": null}]}, "ground_state": {"method": "r²SCAN", "program": "our DFT code", "energy_above_hull_meV_per_atom": 22, "magnetic_order": "none"}, "notes_on_the_results": {"notes": ["VASP then ran HSE06 on three of the defect's structures and on the perfect cell, with the atoms held. Those are the states that were stable in r²SCAN or might become so, and the hybrid hasn't tested any other charge. The valence-band top is the perfect cell's highest level, moved by r²SCAN's step from its k-point to the true top, and the gap of 2.4 eV is HSE06's by our DFT code.", "As the Fermi level rises through the gap, the defect's charge seems to go from +1 to −1. (+1/−1) isn't settled: at a charge of 0, the study in r²SCAN, with self-interaction taken out, traps its hole, and the hybrid binds it less than that study does, and by under 0.6 eV if at all, on a structure from that study. Whatever that state's energy, the charges +1 and −1 cross 0.54 eV above the valence-band top and 1.82 eV below the conduction-band bottom, so the acceptor level is at least that deep. The charge of +1 may not be stable at all, since the state at a charge of 0 may lie lower.", "Counting from the valence-band top, the study from r²SCAN's energies, in the same gap, has (+1/0) unsettled at 0.32 eV; (0/−1) at 0.63 eV. That study's energy at a charge of 0 isn't plain r²SCAN's, whose self-interaction tends to spread a carrier. The trapped hole's energy is taken from its orbital, as calculated in the same structure without that carrier.", "At a charge of +1, it has 1 S at 1.36 Å. At a charge of −1, it has 2 S at 1.58 Å.", "With self-interaction taken out, the study in r²SCAN traps a hole 0.63 eV from the valence-band top, at a charge of 0. Methods can differ by half an eV or more on such a carrier, even on one structure.", "These further numbers aren't settled. A state at a charge of 0 isn't counted, since a carrier is bound less than in r²SCAN with its self-interaction taken out. If it is counted, then by HSE06's own states, at +1, 0 and −1, the metastable (0/−1) lies 0.33 eV above the valence-band top.", "The remaining notes are on the crystal's structure and ground state.", "Only estimates put some other structures of this formula higher, so one may still be lower. They rest partly on a stored DFT result in ABINIT's r²SCAN, shifted by a fit to the scale of our DFT code's r²SCAN, and partly on a structure that a learned potential relaxed, and DFT didn't."]}, "run_times": {"this_property": ["Our DFT code, r²SCAN single point (6 atoms, 75 k-points): 6 s on 4 vCPUs (Intel Xeon Platinum 8259CL).", "Our DFT code, HSE06 single point with band energies (6 atoms, 75 k-points, bands at 4 k-points): 20 s on 16 vCPUs (Intel Xeon).", "Our DFT code, r²SCAN single point with band energies (6 atoms, 5×5×5 k-mesh, bands at 4 k-points): 7 s on 4 vCPUs (Intel Xeon).", "Our DFT code, r²SCAN DFPT Γ-point phonons, permittivity and Born charges with their ground state (6 atoms, 5×5×5 k-mesh, further k-points of its own for the field's response): 10 s on 16 vCPUs (AMD EPYC).", "pydefect, finite-size charge corrections, 26 runs: 1 to 4 s each on 4 vCPUs, summing to 65 s.", "Its runs, timed or not, include those on the perfect crystal, and the semilocal search for the defect's structures."]}}